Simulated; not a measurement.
{"formula": "VCr2Ga", "space_group": "Ama2", "property": "surface energy and work function", "of": {"face": "(1 0 0)", "termination": "half a plane of Cr, with VCrGa at 1.21 Å beneath it as cut", "pattern": "2 of 2 that end so"}, "method": {"name": "r²SCAN on a slab", "program": "dft", "known_error": "In our r²SCAN tests on four faces of Fe and Ni, work functions were 0.25 to 1.0 eV too low, and Fe's mean surface energy matched measurement; other magnets' are untested."}, "notes": ["The slab was started in the crystal's magnetic order, and no other was tried at the face.", "The surface stress is rough: in our test on one face of a metal, it went from 0.8 to 1.9 N/m with the mesh and the thickness.", "The moments are sizes, for each element's outermost atoms, however deep those lie. Each is within a sphere whose radius is about 0.4 of its atom's shortest bond, so a change in that bond at the face changes the value by that alone.", "The cut leaves half of one plane on each side, and a face that ends in a whole plane can have very different values.", "The cut breaks 17.2 Cr–Cr (2.42 to 3.07 Å), 17.2 Cr–Ga (2.65 to 2.73 Å), 17.2 V–Cr (2.91 to 2.95 Å), 8.6 V–Ga (2.68 Å) and 4.3 V–V (2.95 Å) bonds per nm², for the two new faces together.", "The slab is bare and stoichiometric. A learned potential (PET-OMat) chose its cut and starting positions, from which r²SCAN relaxed it. A reconstruction may have been missed, and no other thickness was tried.", "The remaining notes are on the crystal's structure and ground state.", "r²SCAN puts the magnetic metals Cr, Fe and Co too low in energy beside many of their compounds, so one that has been made can seem unstable, most of all where that element is among its competing phases.", "r²SCAN can give a metal moments that are too large, or that the real one lacks, and can choose the wrong order.", "r²SCAN's large moments on Cr made several metals' volumes over 5% too large in our tests."], "caution": "The crystal's structure or ground state is in some doubt; see the notes after the results.", "structure": {"cell": {"a": 4.832, "b": 6.831, "c": 6.81}, "sites": [["V", "4b", 0.25, 0.1248, 0], ["Cr", "4a", 0, 0, 0.3772], ["Cr", "4b", 0.25, 0.3699, 0.2592], ["Ga", "4b", 0.25, 0.2459, 0.6293]], "relaxed_in": "r²SCAN", "starting_structure": "a calculated one from the Open Quantum Materials Database", "slab": {"atoms": 48, "thickness_A": 14.5, "surface_cell": {"a": 6.81, "b": 6.83, "gamma": 90.0}}}, "values": {"surface_energy_J_per_m2": 2.01, "work_function_eV": 4.18, "tensile_surface_stress_averaged_over_directions_N_per_m": 0.9, "outer_atoms_move_out_from_slab_middle_A": {"Cr": -0.05}, "moment_within_spheres_of_topmost_atoms_μB": {"Cr": 3.47, "V": 1.85}, "their_moment_within_spheres_in_the_crystal_μB": {"Cr": 2.75, "V": 1.79}}, "ground_state": {"method": "r²SCAN", "program": "dft", "energy_above_hull_meV_per_atom": 59, "magnetic_order": "ferrimagnetic", "kind_of_order_is_decided_in_this_method": false}, "notes_on_the_results": {"notes": ["Another cut of this face gives 2.04 J/m², as the mean of its two sides.", "Another cut of this face gives 2.0 J/m².", "The remaining notes are on the crystal's structure and ground state.", "Another structure of this formula, one built by analogy with a form of Mn₂VGa, in space group Fm-3m, lies 43 meV per atom below the crystal.", "The magnetic order is undecided, since the lowest states are too close to rank with confidence.", "In its magnetic order, a distortion strains the crystal by up to 0.6% and shifts atoms by up to 0.06 Å, which is averaged out in the structure that is given."]}, "run_times": {"this_property": ["The learned potential PET-OMat, first guess at the structure, which DFT may not use (8 atoms): 12 s on 4 vCPUs (AMD EPYC).", "The learned potential PET-OMat, screening and relaxations of candidate slabs, 3 runs (at most 96 atoms): from 59 s (1 face) to 4.3 min (15 faces) on 16 vCPUs (AMD EPYC), summing to 6.3 min.", "r²SCAN relaxation in a fixed cell, 8 runs (spin-polarised, cell with vacuum): from 3.1 min (24 atoms, 64 k-points, 6 steps) to 9.8 min (48 atoms, 36 k-points, 8 steps) on 16 vCPUs (AMD EPYC), summing to 43 min.", "r²SCAN single point, 14 runs (spin-polarised): from 58 s (8 atoms, 2,016 k-points) to 9.4 min (32 atoms, 96 k-points, cell with vacuum) on 16 vCPUs, summing to 55 min.", "Together these used 28 vCPU-hours.", "These runs were for 8 cuts of its faces together."]}}